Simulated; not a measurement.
{"formula": "HfGeSe4", "space_group": "Cmc2_1", "property": "refractive index and optical absorption", "method": {"name": "r²SCAN+rVV10 by independent particles, moved to HSE06's gap, without excitons, local fields, phonons or spin–orbit coupling", "program": "dft", "known_error": "In our tests on 54 crystals with direct gaps over 1.2 eV, it missed the refractive index measured below the gap by 3% on average, while Abbe numbers were about a quarter too high, and absorption near the edge was often only half the measured."}, "notes": ["Local fields would lower the index and the absorption most for light polarised perpendicular to its layers. In our tests on four layered semiconductors, that index less the one within the layers was 0.2 to 0.6 too high, so a large birefringence may be half the real one, and a small one many times too small or of the wrong sign.", "The onsets share the error of HSE06's gap. In our tests on 150 semiconductors to which it gave 1 to 4 eV, HSE06 missed the measured gap by 0.3 eV on average, and was up to about 1 eV too narrow in ionic ones.", "Coordinates of k are in the reciprocal axes of the conventional cell."], "caution": "Some of these results are doubtful; see the notes after them.", "values": {"refractive_index_at_long_wavelengths": 3.01, "electronic_permittivity": 9.07, "refractive_index_at_589_nm": 3.45, "refractive_index_at_589_nm_by_polarisation": {"along a": 3.68, "along b": 3.05, "along c": 3.59}, "birefringence_at_long_wavelengths": 0.344, "birefringence_at_589_nm": 0.637, "abbe_number": null, "onset_of_direct_absorption_at_1_per_μm_eV": 1.69, "onset_above_band_gap_eV": 0.52, "onset_of_direct_absorption_at_10_per_μm_eV": 2.31, "direct_absorption_at_589_nm_per_μm": 7.5, "efficiency_of_an_ideal_solar_cell_0.5_μm_thick_by_direct_absorption_percent": 19.4}, "structure": {"cell": {"a": 3.718, "b": 15.115, "c": 10.38}, "sites": [["Hf", "4a", 0, 0.1521, 0], ["Ge", "4a", 0, 0.2776, 0.2006], ["Se", "4a", 0, 0.1173, 0.7328], ["Se", "4a", 0, 0.2261, 0.4256], ["Se", "4a", 0, 0.4032, 0.6777], ["Se", "4a", 0, 0.4791, 0.4787]], "relaxed_in": "r²SCAN+rVV10", "starting_structure": "a calculated one from the Alexandria database"}, "ground_state": {"method": "r²SCAN+rVV10", "program": "dft", "energy_above_hull_meV_per_atom": 47, "magnetic_order": "none"}, "notes_on_the_results": {"notes": ["Every transition is moved up by 0.42 eV, which makes the least direct gap 1.21 eV, as in HSE06. The band gap in HSE06 is 1.17 eV, and without phonons nothing is absorbed between the two.", "The transition across r²SCAN+rVV10's least direct gap, at the zone-boundary point k = (0, 1, 0), is weak: its Kane energy 2|p|²/m is 0.06 eV, as a mean over polarisations (0.00 along a, 0.19 along b and 0.00 along c). The first transition at that point whose mean Kane energy is 1 eV or more lies 1.47 eV higher.", "Direct absorption that is under 1 per μm, but can still matter in a thick piece, begins at the least direct gap of 1.21 eV.", "Some polarisation reaches 1 per μm at 1.61 eV, and at 1.99 eV all of them do, a spread of 0.38 eV. By axis, it is first reached at 1.99 eV along a, 1.76 eV along b and 1.61 eV along c.", "Up to 8 eV, the mean ε₂, smoothed by 0.1 eV, has peaks of 13 at 4.2 eV and 13 at 6.1 eV.", "Light of 589 nm lies above the direct gap, so the index there is the real part of a complex one, which we haven't tested and which can change fast with the wavelength. The mean index rises by 0.0210 from 656 to 486 nm, for an Abbe number of 116.9, which doesn't count, since the crystal absorbs at or near those wavelengths.", "Sunlight (AM1.5G) offers 41.3 mA/cm² above the band gap of 1.17 eV, of which a film 500 nm thick on a mirror, with no reflection at its front, absorbs 24.3. With only the radiative loss of a perfect absorber with that gap, a film's efficiency would be 19.4%.", "The remaining notes are on the crystal's structure and ground state.", "At its size, the gap in r²SCAN+rVV10 is typically 20 to 40% too narrow, by our tests, and can be under half the real one."]}, "run_times": {"this_property": ["HSE06 single point with band energies (12 atoms, 81 k-points, bands at 4 k-points): 53 s on 16 vCPUs (AMD EPYC).", "r²SCAN+rVV10 single point with independent-particle optics (12 atoms, 120 k-points, 60-point k-mesh for the optics, 168 bands, k·p interpolation between the k-points): 1.7 min on 4 vCPUs (AMD EPYC).", "r²SCAN+rVV10 single point with independent-particle optics (12 atoms, 120 k-points, 1 k-point for the optics, 29 empty bands): 66 s on 4 vCPUs (AMD EPYC).", "Together these used 25 vCPU-minutes."]}}